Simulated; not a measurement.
{"step": "CF3C(O)CC(O)CF2O* → CF3C(O)CC(O)CFO* + F*", "face": "Cu(111)", "about": "Part of a network of reactions for the thermal atomic layer deposition of Cu on itself. The slab was cut from the crystal at rev-vdW-DF2's lattice (a = 3.608 Å), and is 6.2 Å thick, with its lowest 50% of atoms held. In rev-vdW-DF2's tests of this slab with Cl, CO and an adatom, a finer k-mesh than the energies' moved an energy of adsorption by up to 0.02 eV (1.4%), a wider cell (where the site was the same) by 0.03 eV (2.2%), and more held layers by 0.04 eV (3.0%), where the percentages are of those energies' mean size.", "method": "Plane-wave PAW DFT in our DFT code. rev-vdW-DF2 made the structures and vibrations, from starts that learned potentials proposed, and r²SCAN+rVV10, optB88-vdW and RPBE are single points on those structures. optB88-vdW is close kin to rev-vdW-DF2, so their agreement shows little, and RPBE has no dispersion, so it binds large fragments too weakly. A star marks what is adsorbed. Each fragment is alone in its cell on a clean face, where a film that grows is crowded and rough. Energies are electronic, with no zero-point energy unless they say so. The slab is Cu100, with its lowest 50 atoms held, in a cell of 1.41 nm² by 25 Å, with a dipole correction. Its k-mesh is 2×2 shifted for structures and 3×3 shifted for energies, which are extrapolated from a Gaussian smearing of 0.2 eV. Each energy had a search for lower electronic states. rev-vdW-DF2's also tested for a magnet, and the other methods have spin only where it found one. Wavenumbers are with the slab held still, so by the reduced mass the stretch of a bond to one of its atoms is too low, by up to about half where that atom is much the lighter. Reactants and products are each at their lowest found, and apart, from runs that aren't among those timed here. Atoms count as bonded within 1.22 times the sum of their covalent radii plus 0.1 Å, and hollows of different stacking aren't told apart.", "search": "The learned potential PET-MAD began 18 scans and 40 guesses with the bonds half made, and refined the lowest, which it also tried at 24 other places. Another learned potential climbed from 32 copies of the lowest tops. DFT tried 3 of the lowest paths, and a lower one may exist. Moves between sites and conformers are taken to be faster than the step. One calculator jumped between all these structures, which is the likely cause of any warning on its trajectory's energy.", "known_errors": ["Against 15 barriers of small molecules on Ru, Rh, Ir and NiAl, derived from measurements (three are those of functionals that match molecular beams, one of them RPBE), the mean absolute error was 0.41 eV (46% of the mean size) in rev-vdW-DF2, 0.50 (55%) in r²SCAN+rVV10, 0.35 (39%) in optB88-vdW and 0.16 (18%) in RPBE. On average rev-vdW-DF2 put the 7 from the gas 0.56 eV (77%) too low, the 5 splittings on the surface 0.29 eV (31%) too low and the 3 recombinations 0.28 eV (22%) too high. In rev-vdW-DF2, 29 differences between them of over 0.2 eV (0.87 on average) were 58% off, and 86% had the right sign. So rev-vdW-DF2 missed our pass mark (0.2 eV and 25%, with differences under 50% off and 85% right in sign). RPBE met it. Trends between faces are barely tested. No measured case had a halogen, a precursor or a large ligand, or was on Mo or a silicide.", "A random 162 steps were searched again on PET-MAD alone, about three times as hard and from another seed. In rev-vdW-DF2 its top was over 0.1 eV lower (about 14% of a typical barrier) in 24, and that much higher in 11. Only 10 of the lower ones were converged saddles that lead to the products, and those were at most 0.5 eV lower.", "As a test of the program alone, VASP made r²SCAN+rVV10 single points on the same structures for 1099 steps of smaller fragments without spin. Its barriers differed from our DFT code's by a mean 0.004 eV (0.6% of their mean size), and by at most 0.03."], "outcome": "The top is a saddle that was converged on DFT's forces, with a negative curvature along its mode. DFT relaxations from its two sides gave the structures before and after it. Those could stop at 0.05 eV/Å, so either may be a shelf and no true minimum.", "top_above_the_reactants_eV": {"rev-vdW-DF2": 0.25, "r²SCAN+rVV10": 0.23, "optB88-vdW": 0.24, "RPBE": 0.4, "range": "0.17 eV, 61% of their mean size (0.02 eV without RPBE)"}, "reaction_energy_eV": {"rev-vdW-DF2": -0.41, "r²SCAN+rVV10": -0.44, "optB88-vdW": -0.45, "RPBE": -0.57, "range": "0.16 eV, 34% of their mean size (0.04 eV without RPBE)", "signs": "agree"}, "rates": {"about": "By transition-state theory, at kT/h over the highest in free energy of the top and the two sides, with no tunnelling, diffusion or count of equivalent paths. Where two fragments meet, a constant is per site, and is to be multiplied by both coverages. The adsorbate's atoms vibrate harmonically on a rigid slab, with imaginary modes and those under 50 cm⁻¹ raised to that, which understates the entropy of what is loosely bound.", "°C": [200, 300, 400], "forward": {"rev-vdW-DF2_zero_point_change_to_the_top_eV": -0.04, "rev-vdW-DF2_prefactor_over_the_top_at_300_°C_per_s": "3.8e+12", "log10_rate_constant_per_s": {"rev-vdW-DF2": [10.3, 10.7, 11.0], "r²SCAN+rVV10": [10.5, 10.9, 11.2], "optB88-vdW": [10.4, 10.8, 11.1], "RPBE": [8.7, 9.4, 9.9], "range": [1.8, 1.5, 1.3], "range_without_RPBE": [0.2, 0.2, 0.2]}}, "backward": {"rev-vdW-DF2_zero_point_change_to_the_top_eV": 0.0, "rev-vdW-DF2_prefactor_over_the_top_at_300_°C_per_s": "2.4e+11", "log10_rate_constant_per_s": {"rev-vdW-DF2": [4.4, 5.6, 6.4], "r²SCAN+rVV10": [4.3, 5.5, 6.4], "optB88-vdW": [4.0, 5.2, 6.1], "RPBE": [1.1, 2.8, 4.1], "range": [3.3, 2.8, 2.3], "range_without_RPBE": [0.4, 0.4, 0.3]}}}, "in_rev-vdW-DF2": {"apart": {"CF3C(O)CC(O)CF2O*": "O to 1 Cu (×2); C to 2 Cu; O to 2 Cu", "F*": "F to 3 Cu", "CF3C(O)CC(O)CFO*": "O to 2 Cu; C to 2 Cu; O to 1 Cu"}, "along_the_path": {"before": {"eV_against_the_top_on_the_structures_mesh": -0.26, "parting_C10–F12_Å": 1.38, "bonded": "O to 1 Cu (×2); C to 2 Cu; O to 2 Cu"}, "top": {"eV_against_the_top_on_the_structures_mesh": 0.0, "parting_C10–F12_Å": 1.66, "bonded": "O to 2 Cu; C to 1 Cu; C to 2 Cu; O to 1 Cu (×2); F to 1 Cu"}, "after": {"eV_against_the_top_on_the_structures_mesh": -0.2, "parting_C10–F12_Å": 2.58, "bonded": "O to 2 Cu; C to 1 Cu; C to 2 Cu; O to 1 Cu; F to 1 Cu"}}, "at_the_top": {"bonds_to_the_slab_Å": {"O1–Cu(s)": [2.04, 2.09], "C2–Cu(s)": [2.18], "C3–Cu(s)": [2.07, 2.12], "O5–Cu(s)": [2.03], "O11–Cu(s)": [1.99], "F12–Cu(s)": [2.18]}, "own_bonds_Å": {"O1–C2": 1.32, "C2–C3": 1.4, "C3–C4": 1.41, "C4–O5": 1.26, "C4–C6": 1.55, "C6–F7": 1.35, "C6–F8": 1.36, "C6–F9": 1.35, "C2–C10": 1.56, "C10–O11": 1.26, "C10–F12": 1.66, "C10–F13": 1.35}, "bader_charge_e": -1.81, "bader_charges_e": {"O1": -1.08, "C2": 0.62, "C3": -0.29, "C4": 0.85, "O5": -1.1, "C6": 1.78, "F7": -0.63, "F8": -0.62, "F9": -0.61, "C10": 1.64, "O11": -1.15, "F12": -0.61, "F13": -0.61}, "work_function_eV": {"clean": 5.04, "with_it": 5.79}, "d_band_centre_of_the_bonded_atoms_when_clean_eV": -2.45, "largest_move_of_a_slab_atom_Å": 0.2, "wavenumbers_cm-1": "124i 27 47 58 79 102 123 137 147 200 219 224 250 283 298 317 393 408 440 470 480 505 532 593 639 687 702 714 760 850 1055 1088 1104 1136 1183 1241 1393 1426 1481", "structure_Å": "O1 0.00 0.00 1.57; C2 1.15 0.55 1.94; C3 2.39 -0.04 1.70; C4 3.57 0.20 2.43; O5 4.69 0.52 1.93; C6 3.63 -0.10 3.95; F7 2.44 -0.49 4.44; F8 4.52 -1.10 4.17; F9 4.04 0.99 4.63; C10 1.00 1.99 2.51; O11 0.13 2.75 2.00; F12 2.49 2.66 2.17; F13 1.07 2.00 3.86; Cu(s) 0.28 -1.39 0.04; Cu(s) -0.97 0.92 0.03; Cu(s) 1.82 0.93 -0.10; Cu(s) 2.85 -1.34 0.15; Cu(s) 4.37 0.96 -0.03; Cu(s) 0.33 3.16 0.06; Cu(s) 2.95 3.18 0.11"}}, "notes": ["Whatever has over nine atoms other than H is in a wider cell than the rest. Each energy is taken against its own cell's clean slab."], "run_times": ["a search for a fragment's poses with the learned potential PET-MAD (113 atoms): 1,327 s on 16 vCPUs (AMD EPYC).", "a search for a step's saddles with the learned potential PET-MAD (113 atoms): 1,232 s on 16 vCPUs (AMD EPYC).", "rev-vdW-DF2 search for a saddle and its ends in our DFT code, with the learned potential PET-MAD choosing the steps (113 atoms): 2,085 s on 16 vCPUs (Intel Xeon).", "rev-vdW-DF2 relaxation of a slab in our DFT code (100 atoms): 52 s on 16 vCPUs (AMD EPYC).", "rev-vdW-DF2 single point on a slab in our DFT code, with a search for lower electronic states, 3 runs (100 to 113 atoms): 39 to 812 s each on 16 vCPUs (AMD EPYC, Intel Xeon).", "r²SCAN+rVV10 single point on a slab in our DFT code, with a search for lower electronic states, 2 runs (100 to 113 atoms): 264 to 345 s each on 16 vCPUs (AMD EPYC).", "optB88-vdW single point on a slab in our DFT code, with a search for lower electronic states, 2 runs (100 to 113 atoms): 129 to 194 s each on 16 vCPUs (Intel Xeon).", "RPBE single point on a slab in our DFT code, with a search for lower electronic states, 2 runs (100 to 113 atoms): 118 to 130 s each on 16 vCPUs (Intel Xeon).", "searches for saddles and their ends with a learned potential, and not DFT (113 atoms): 20 s on one shared H100.", "rev-vdW-DF2 force constants of an adsorbate by finite differences in our DFT code, 3 runs (113 atoms): 677 to 2,944 s each on 16 vCPUs (AMD EPYC, Intel Xeon)."]}